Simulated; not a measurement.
{"formula": "K2Na2ZnAs2", "space_group": "R-3m", "property": "orbital make-up of the electronic states", "method": {"name": "r²SCAN+rVV10, with Löwdin's projections of the states", "program": "our DFT code", "known_error": "In our tests on 61 crystals, our DFT code and VASP agreed within 0.05 eV on a centre and 1 point on a share nine times in ten, but another choice of orbitals often changes a share by 10 to 60% of itself, and typically moves a centre by 0.1 eV, or by 0.3 for an early metal's d and 0.7 for a metal's p."}, "notes": ["Our DFT code projects the states on free atoms' orbitals, made orthogonal by Löwdin's method, and our own script averages over energy, so counts and shares are approximate.", "A shell's centre is the mean energy of the middle 80% of its filled states, over all its element's atoms, and its marks are the means around their 10% and 90% points. Its count includes its share of the bonds, so a formally empty shell has one too.", "In our tests against measurement (in arXiv:1505.05245 and arXiv:2007.11150), r²SCAN put the d states of Zn and Cd 1.6 to 3.2 eV too high.", "Energies are from the valence-band top, and states are counted down to −17 eV. A shell may have gaps between its marks, so its centre is a mean and needn't be a level. Weight in a distant band can pull a mark far out, and the centre too.", "The shares of the highest filled and the lowest empty state are means over any states that are degenerate with them. Those within 0.3 eV can differ, since a flatter band nearby can outweigh that state."], "caution": "Some of these results are doubtful; see the notes after them.", "structure": {"cell": {"a": 5.276, "c": 27.284}, "sites": [["K", "6c", 0, 0, 0.207], ["Na", "6c", 0, 0, 0.3871], ["Zn", "3a", 0, 0, 0], ["As", "6c", 0, 0, 0.0832]], "relaxed_in": "r²SCAN+rVV10", "starting_structure": "a calculated one from the Open Quantum Materials Database"}, "values": {"filled_shells": {"K 3p": {"electrons_per_atom": 6.0, "centre_eV": -14.25, "lower_mark_eV": -14.4, "upper_mark_eV": -14.1}, "Zn 3d": {"electrons_per_atom": 9.9, "centre_eV": -6.74, "lower_mark_eV": -6.8, "upper_mark_eV": -6.6}, "As 4s": {"electrons_per_atom": 1.8, "centre_eV": -9.5, "lower_mark_eV": -10.0, "upper_mark_eV": -6.9}, "As 4p": {"electrons_per_atom": 4.7, "centre_eV": -1.04, "lower_mark_eV": -2.7, "upper_mark_eV": -0.2}}, "shares_within_0.3_eV_of_the_valence_band_top_percent": {"As 4p": 94, "Zn 3d": 1, "the rest": 5}, "shares_within_0.3_eV_of_the_conduction_band_bottom_percent": {"As 4s": 22, "As 4p": 12, "Zn 3d": 1, "the rest": 65}, "shares_of_the_highest_filled_state_percent": {"As 4p": 95, "Zn 3d": 1, "the rest": 4}, "shares_of_the_lowest_empty_state_percent": {"As 4s": 24, "As 4p": 5, "Zn 3d": 1, "the rest": 69}}, "ground_state": {"method": "r²SCAN+rVV10", "program": "our DFT code", "energy_above_hull_meV_per_atom": 42, "magnetic_order": "none"}, "notes_on_the_results": {"notes": ["The highest energy at which K 3p holds most of the states is −14.11 eV, and the next band begins 4.00 eV above that.", "The rest of the states lies in shells that aren't named, such as most elements' outer s, or in no orbital, as between the atoms. At the conduction-band bottom it is so large that the named shells are a poor description. Most metals' empty p shells aren't projected on, so their neighbours' counts and shares take in part of that weight.", "The remaining notes are on the crystal's structure and ground state.", "At its size, the gap in r²SCAN+rVV10 is typically 20 to 40% too narrow, by our tests, and can be under half the real one."]}, "run_times": {"this_property": ["Our DFT code, r²SCAN+rVV10 single point with density of states (7 atoms, 6×6×6 k-mesh, 12×12×12 k-mesh for the density of states): 11 s on 16 vCPUs (AMD EPYC)."]}}